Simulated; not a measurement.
{"formula": "CoGa2O4", "space_group": "Imma", "property": "relaxed structure and ground state", "method": {"name": "r²SCAN+D3", "program": "dft", "in_general": "The crystal is relaxed with density functional theory in a plane-wave PAW code, using r²SCAN+D3, with spin. That is r²SCAN, a meta-GGA functional, with the D3(BJ) correction for dispersion forces. DFT starts from a learned potential's guess (PET-MAD or PET-OMat) where that lies near the starting structure, and from the starting structure too where the guess goes far. A few collinear magnetic orders are tried wherever a moment survives, and the relaxation keeps the starting symmetry unless such an order lowers it. All this is at 0 K, for perfectly ordered crystals, without zero-point energy, spin–orbit coupling or a Hubbard U. D3 adds an attraction between pairs of atoms, whose strength goes by their elements and their numbers of neighbours. It is used with Becke–Johnson damping and without its three-body term. D4 has one, but its pair terms differ too, since they depend on charges and have other fitted numbers. In the binding between layers, chains or molecules, that difference outweighed the triples in about half of 38 crystals that we compared. For some elements the pairs' strength can change abruptly with the number of neighbours, which put steps of up to 75 meV per atom in the energies of their measured crystals as we scaled the cells. Such steps turned up with Cr, Mn, Fe, Co, Ni, Ge, Mo, Tc, Ru, Pd, In, Sn, W, Re, Tl and Pb, though seldom with some of them.", "caveats": ["The real crystal is a cubic spinel with somewhat over half its Co on octahedral sites, mixed with Ga, and the rest on tetrahedral ones. This is an ordered model with all of it on octahedral sites, in Imma, whose a and b axes lie at 45° to the cube's."]}, "notes": ["The dispersion term of r²SCAN+D3 can change abruptly with an atom's number of neighbours. As we scaled measured crystals' cells, this put steps of up to 15 meV per atom in the energies of some with Co. We didn't check this crystal or its elements' references for such a step. One could make its cell and energy wrong."], "caution": "Some of these results are doubtful; see the notes after them.", "structure": {"cell": {"a": 5.755, "b": 5.911, "c": 8.344}, "sites": [["Co", "4c", 0.25, 0.25, 0.25], ["Ga", "4a", 0, 0, 0], ["Ga", "4e", 0, 0.25, 0.6344], ["O", "8h", 0, 0.0052, 0.2351], ["O", "8i", 0.2352, 0.25, 0.9983]], "relaxed_in": "r²SCAN+D3", "starting_structure": "a calculated one from the Alexandria database", "before_relaxation": {"space_group": "Imma", "cell": {"a": 5.86, "b": 6.003, "c": 8.452}, "sites": [["Co", "4c", 0.25, 0.25, 0.25], ["Ga", "4a", 0, 0, 0], ["Ga", "4e", 0, 0.25, 0.6348], ["O", "8h", 0, 0.0065, 0.2361], ["O", "8i", 0.2352, 0.25, 0.9984]]}}, "values": {"volume_Å3_per_atom": 10.14, "density_g_per_cm3": 6.14, "formation_energy_eV_per_atom": -1.85, "band_gap_eV": 0.88, "least_direct_gap_eV": 0.88, "magnetic_order": "antiferromagnetic", "net_spin_moment_μB_per_formula_unit": 0.0, "largest_atomic_spin_moment_μB": 2.52}, "notes_on_the_results": {"notes": ["Relaxed CoGa₂O₄: space group Imma, 14 atoms in the primitive cell, 10.14 Å³ per atom, 6.14 g/cm³", "Neighbours: Co has 6 O (4 at 2.04 and 2 at 2.10 Å) [CoO₆ octahedron, angles 85 to 95°]. Ga1 has 6 O (2 at 1.96 and 4 at 2.00 Å) [GaO₆ octahedron, angles 85 to 95°]. Ga2 has 4 O (2 at 1.86 and 2 at 1.88 Å) [GaO₄ tetrahedron]. O1 has 2 Ga at 1.86 and 1.96 Å and 2 Co at 2.04 Å. O2 has 3 Ga (1 at 1.88 and 2 at 2.00 Å) and 1 Co at 2.10 Å. The shortest Co–Co distance is 2.88 Å, Co–Ga 2.93 Å and Ga–Ga 2.96 Å.", "Formation energy: −1.850 eV per atom, from ferromagnetic fcc Co (space group Fm-3m; r²SCAN+D3 puts this form 24 meV per atom lower than hcp Co), α-Ga (space group Cmce) and O₂ molecules.", "Magnetism: antiferromagnetic, with no net moment. Spins are opposed in all of the Co–Co pairs at 2.88 Å. The spins form alternating (100) layers, 2.9 Å apart. The moments within atomic spheres, whose radii are about 0.4 of each atom's shortest bond and so grow with it, are Co ±2.52, O2 ±0.03 μB.", "This is the lowest state found from nine collinear starts. On the structure relaxed from parallel spins, rougher runs with fewer k-points give the states these energies in meV per Co, by the share of Co–Co pairs that are opposed: this order (all at 2.85 Å and none at 5.12 Å), −14.2; all at 2.85 Å and half at 5.12 Å, −12.4; all at 2.85 Å and all at 5.12 Å, −5.6; parallel, 0. With each relaxed and with the full k-points, this state lies 253 meV per Co below parallel spins. The list leaves out further states, from +23 up.", "Parallel spins stay a metal, where this order has a gap. They may have missed a filling of the orbitals that would give them one too, so the difference between the two may not be a coupling of the spins, and isn't counted as one.", "Band gap (r²SCAN+D3): 0.88 eV, direct. That is in the zone of the magnetic cell, which is twice as large as the crystal's primitive cell and folds its bands."], "on_the_method": {"caveats": ["Parallel spins stay a metal, where this order has a gap. They may have missed a filling of the orbitals that would give them one too, so the difference between the two may not be a coupling of the spins, and isn't counted as one."]}}, "run_times": {"this_calculation": ["The learned potential PET-OMat, first guess at the structure, which DFT may not use (14 atoms): 7 s on 4 vCPUs (AMD EPYC).", "r²SCAN+D3 single point, 5 runs (14 atoms): from 4 s (5×5×5 k-mesh, light settings) to 21 s (5×5×5 k-mesh, spin-polarised, light settings) on 4 vCPUs (AMD EPYC), summing to 83 s.", "r²SCAN+D3 single point, 8 runs (spin-polarised): from 9 s (28 atoms, 64 k-points, light settings) to 53 s (28 atoms, 300 k-points) on 16 vCPUs, summing to 2.9 min.", "r²SCAN+D3 relaxation, 2 runs (300 k-points, spin-polarised): 61 s (14 atoms, 8 steps) and 4.4 min (28 atoms, 6 steps) on 16 vCPUs (AMD EPYC).", "r²SCAN+D3 single point with band energies, 2 runs (28 atoms, 300 k-points, spin-polarised): 70 s (bands at 4 k-points) and 85 s (bands at 107 k-points) on 16 vCPUs (AMD EPYC).", "s-dftd3, D3 dispersion energies at several volumes (14 atoms): 1 s on 4 vCPUs (AMD EPYC).", "Together these used 3.0 vCPU-hours."]}}